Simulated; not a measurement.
{"reaction": "Si(NH2)(OMe)3 → Si(NH2)(OMe)2 + OMe", "what": "Loss of OMe from aminotrimethoxysilane as a radical, in the gas", "ligands": {"NH2": "amido", "OMe": "methoxo"}, "about": "Each species is calculated as one uncharged molecule in vacuum, in its lowest form found, whatever its form in a real solid, liquid or vapour. Molecules are chosen to fill series, and some have never been made.", "series": ["Loss of OMe from M(NH2)(OMe)3 as a radical, in the gas", "Loss of X from Si(NH2)X3 as a radical, in the gas", "Loss of OMe from Si(OMe)3Z as a radical, in the gas"], "method": {"program": "The DFT code, in Gaussian basis sets, with all electrons and scalar relativity (X2C).", "structures": "Shapes, conformers and spins were searched with the learned potential OrbMol-v2. The lowest few of each spin were then relaxed in PBE0-D3(BJ), which also gave the harmonic vibrations. That used x2c-TZVPPall on C and H, and the energies' basis on other atoms.", "energies": "Single points on those structures, each with a search for lower electronic states, in x2c-TZVPPall (quadruple zeta from K on) with added diffuse functions, and with no counterpoise correction. Open shells are unrestricted, and so is a singlet where that lowers it. Each species has the spin that is lowest in ωB97M-V, which is the main method. ωB97M(2) is a double hybrid.", "CCSD(T)": "On restricted Hartree–Fock orbitals, in x2c-TZVPPall, plus MP2's change on going to x2c-QZVPPall with added diffuse functions. Hf to Hg instead have cc-pwCVTZ-PP and cc-pwCVQZ-PP, with core potentials. The valence is correlated, with any shells just under it, and the rest is frozen. It isn't extrapolated to a complete basis.", "thermal_terms": "An ideal gas at 1 bar, of rigid rotors with PBE0-D3(BJ)'s unscaled harmonic vibrations. The entropy of modes under about 100 cm⁻¹ is damped by Grimme's formula. Only one conformer counts, so entropies and free energies of floppy molecules are rough. All the methods share these terms, and the spin–orbit shift.", "charges_and_bond_orders": "Intrinsic charges and spin populations come from the DFT code's own form of intrinsic atomic orbitals, and bond orders are Wiberg–Mayer indices in similar orbitals.", "spin_orbit_coupling": "Only degenerate radicals' first-order lowering is counted, from their PBE0 orbitals, or for a free atom from the DFT code's built-in PBE atom."}, "check_against_measurements": "This reaction counts as unchecked, as the check had too few cases like it. On 36 measured main-group bond enthalpies (nearly all to H, halogens or alkyls, and none of them to Ga or In), ωB97M-V is off by a mean of 10 kJ/mol (3.1%), and passes the marks that were set beforehand.", "check_of_the_search": "Of 139 random reactions that were searched again, with 2.5 times the effort and other random starts, 0 of 263 species and 2 of 32 saddles came out over 4 kJ/mol lower. The largest fall in a barrier was 41 kJ/mol (13%). The reaction enthalpies moved by a mean of 0.1 kJ/mol (0.04%). That leaves out 1 whose repeat hadn't ended.", "products_less_reactants": {"enthalpy_at_298_K_kJ_per_mol": {"ωB97M-V": 515.9, "PBE0-D3(BJ)": 482.1, "r²SCAN-D4": 476.8, "ωB97M(2)": 515.8, "CCSD(T)": 520.5}, "agreement": "The 5 values agree on its sign. They span 44 kJ/mol, or 8% of ωB97M-V's.", "its_parts_kJ_per_mol": {"ωB97M-V electronic energy": 533.5, "spin–orbit shift": -0.8, "PBE0-D3(BJ) zero-point energy": -19.6, "heating to 298 K": 2.7}, "PBE0-D3(BJ)_entropy_at_298_K_J_per_mol_K": 178, "ωB97M-V_Gibbs_energy_at_1_bar_kJ_per_mol": {"298 K": 463, "500 K": 426, "700 K": 389}, "D3(BJ)_dispersion's_part_of_PBE0's_value_kJ_per_mol": 8.4}, "the_broken_bond_in_PBE0-D3(BJ)": {"ligand": "OMe", "distances_Å": {"Si–O": 1.634}, "bond_order": 0.75, "relaxed_force_constant_N_per_m": 474, "ligand's_intrinsic_charge_e": -0.47, "ligand's_Bader_charge_e": -0.83, "electronic_energy_to_part_the_unrelaxed_fragments_kJ_per_mol": 511, "their_relaxation_afterwards_kJ_per_mol": {"the rest": -6, "the ligand": -6}}, "ceilings_on_the_rate": {"method": "A rough ceiling, as no path was searched: the equilibrium constant, times the rate at which the two products would rejoin if every collision of hard spheres 5 Å across did so, and at most kT/h. A barrier to rejoining, a change of spin or the need to line up makes the real rate lower, perhaps by powers of ten. It's the forward rate alone, in the high-pressure limit, so a small molecule at a reactor's pressure can be far slower, and a surface far faster. The rates aren't checked against measurements, and an error of 10 kJ/mol changes one 8-fold at 300 °C. The methods share their entropies, whose error can be tenfold too, and isn't in the spread.", "200 °C": {"log10_of_the_rate_per_s": {"ωB97M-V": -37.6, "PBE0-D3(BJ)": -33.9, "r²SCAN-D4": -33.3, "ωB97M(2)": -37.6, "CCSD(T)": -38.1}, "spread_across_methods_in_powers_of_ten": 4.8, "in_ωB97M-V": {"set_by": "the products' parting", "ΔH_kJ_per_mol": 515, "log10_of_the_prefactor_of_exp(−ΔH/RT)_per_s": 19.2}}, "300 °C": {"log10_of_the_rate_per_s": {"ωB97M-V": -27.7, "PBE0-D3(BJ)": -24.6, "r²SCAN-D4": -24.1, "ωB97M(2)": -27.7, "CCSD(T)": -28.1}, "spread_across_methods_in_powers_of_ten": 4.0, "in_ωB97M-V": {"set_by": "the products' parting", "ΔH_kJ_per_mol": 515, "log10_of_the_prefactor_of_exp(−ΔH/RT)_per_s": 19.2}}, "400 °C": {"log10_of_the_rate_per_s": {"ωB97M-V": -20.7, "PBE0-D3(BJ)": -18.1, "r²SCAN-D4": -17.7, "ωB97M(2)": -20.7, "CCSD(T)": -21.1}, "spread_across_methods_in_powers_of_ten": 3.4, "in_ωB97M-V": {"set_by": "the products' parting", "ΔH_kJ_per_mol": 514, "log10_of_the_prefactor_of_exp(−ΔH/RT)_per_s": 19.1}}}, "species": [{"species": "Si(NH2)(OMe)3", "name": "aminotrimethoxysilane", "formula": "C3H11NO3Si", "spin": "singlet", "starts_relaxed": {"by the learned potential": 32, "by DFT, until clearly higher": 3}, "in_PBE0-D3(BJ)": {"bonds_to_the_centre": [{"ligand": "NH2", "count": 1, "distances_Å": {"Si–N": 1.697}, "bond_order": 0.86, "relaxed_force_constant_N_per_m": 422, "ligand's_intrinsic_charge_e": -0.37}, {"ligand": "OMe", "count": 3, "distances_Å": {"Si–O": 1.632}, "bond_order": 0.75, "relaxed_force_constant_N_per_m": 477, "ligand's_intrinsic_charge_e": -0.47}], "angles_degrees": {"N–Si–O": [105, 108, 118], "O–Si–O": [105, 106, 115]}, "centre's_charge_e": {"intrinsic": 1.76, "Bader": 3.25}, "dipole_moment_D": 1.12, "highest_filled_level_eV": -7.48, "orbital_gap_eV": 7.23, "zero_point_energy_kJ_per_mol": 407.3, "entropy_at_298_K_J_per_mol_K": 459, "strongest_harmonic_infrared_bands_[cm⁻¹,km/mol]": [[830, 133], [902, 166], [920, 167], [1151, 581], [1219, 316]], "atoms_Å": "Si 0.000 0.000 0.000; N 1.422 -0.236 -0.896; H 2.157 0.449 -0.914; H 1.440 -0.835 -1.703; C -0.957 2.389 -0.762; O -1.129 1.000 -0.622; H -0.132 2.622 -1.444; H -0.760 2.865 0.203; H -1.874 2.808 -1.179; C -2.035 -1.678 0.487; O -0.698 -1.465 0.092; H -2.254 -2.740 0.380; H -2.728 -1.106 -0.134; H -2.189 -1.394 1.533; C 1.315 0.087 2.342; O 0.406 0.667 1.435; H 1.558 0.827 3.105; H 2.238 -0.225 1.846; H 0.876 -0.788 2.832"}}, {"species": "Si(NH2)(OMe)2", "name": "amidodimethoxosilicon", "formula": "C2H8NO2Si", "spin": "doublet", "⟨S²⟩_in_ωB97M-V": 0.751, "starts_relaxed": {"by the learned potential": 32, "by DFT, until clearly higher": 3}, "in_PBE0-D3(BJ)": {"bonds_to_the_centre": [{"ligand": "NH2", "count": 1, "distances_Å": {"Si–N": 1.718}, "bond_order": 0.94, "relaxed_force_constant_N_per_m": 376, "ligand's_intrinsic_charge_e": -0.35}, {"ligand": "OMe", "count": 2, "distances_Å": {"Si–O": 1.646}, "bond_order": 0.81, "relaxed_force_constant_N_per_m": 439, "ligand's_intrinsic_charge_e": -0.46}], "angles_degrees": {"N–Si–O": [102, 110], "O–Si–O": [113]}, "centre's_charge_e": {"intrinsic": 1.27, "Bader": 2.41}, "centre's_intrinsic_spin_population": 0.74, "dipole_moment_D": 0.85, "highest_filled_level_eV": -5.48, "orbital_gap_eV": 3.83, "zero_point_energy_kJ_per_mol": 292.2, "entropy_at_298_K_J_per_mol_K": 404, "strongest_harmonic_infrared_bands_[cm⁻¹,km/mol]": [[471, 171], [872, 111], [1112, 248], [1146, 202], [3027, 121]], "atoms_Å": "Si 0.000 0.000 0.000; N 1.665 0.331 -0.268; H 2.065 1.162 0.137; H 2.311 -0.441 -0.211; C -1.397 -2.194 -0.725; O -0.174 -1.496 -0.663; H -2.204 -1.563 -1.111; H -1.689 -2.568 0.260; H -1.268 -3.043 -1.396; C -0.833 1.500 -2.088; O -0.931 1.140 -0.721; H -1.311 0.749 -2.722; H -1.345 2.452 -2.225; H 0.210 1.606 -2.397"}}, {"species": "OMe", "name": "methoxyl radical", "formula": "CH3O", "smiles": "C[O]", "spin": "doublet", "⟨S²⟩_in_ωB97M-V": 0.754}], "run_times": ["search over shapes, conformers and spins, with the learned potential OrbMol-v2, 3 runs (5 to 19 atoms): 16 to 170 s each on 4 vCPUs (AMD EPYC).", "PBE0-D3(BJ) relaxations and vibrations, in the DFT code (19 atoms): 74 s on 8 vCPUs (AMD EPYC).", "single points in four functionals, with PBE0's charges and bond orders, in the DFT code (19 atoms): 62 s on 8 vCPUs (AMD EPYC).", "PBE0-D3(BJ) relaxations and vibrations, in the DFT code, 2 runs (5 to 14 atoms): 26 to 161 s each on 4 vCPUs (AMD EPYC).", "single points in four functionals, with PBE0's charges and bond orders, in the DFT code, 2 runs (5 to 14 atoms): 17 to 85 s each on 4 vCPUs (AMD EPYC).", "CCSD(T) in a triple-zeta basis, and MP2 in a quadruple-zeta one, in the DFT code, 2 runs (14 to 19 atoms): 257 to 425 s each on 16 vCPUs (AMD EPYC).", "CCSD(T) in a triple-zeta basis, and MP2 in a quadruple-zeta one, in the DFT code (5 atoms): 16 s on 4 vCPUs (AMD EPYC).", "PBE0-D3(BJ) single points of the two unrelaxed fragments, in the DFT code (14 atoms): 8 s on 4 vCPUs (AMD EPYC)."]}